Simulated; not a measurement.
{"formula": "C26H36CoN2O14", "space_group": "P-1", "property": "orbital make-up of the electronic states", "method": {"name": "r²SCAN+rVV10, with Löwdin's projections of the states", "program": "our DFT code", "known_error": "In our tests on 61 crystals, our DFT code and VASP agreed within 0.05 eV on a centre and 1 point on a share nine times in ten, but another choice of orbitals often changes a share by 10 to 60% of itself, and typically moves a centre by 0.1 eV, or by 0.3 for an early metal's d and 0.7 for a metal's p."}, "notes": ["Our DFT code projects the states on free atoms' orbitals, made orthogonal by Löwdin's method, and our own script averages over energy, so counts and shares are approximate.", "A shell's centre is the mean energy of the middle 80% of its filled states, over all its element's atoms, and its marks are the means around their 10% and 90% points. Its count includes its share of the bonds, so a formally empty shell has one too.", "Energies are from the valence-band top, and states are counted down to −12 eV. A shell may have gaps between its marks, so its centre is a mean and needn't be a level. Weight in a distant band can pull a mark far out, and the centre too.", "The shares of the highest filled and the lowest empty state are means over any states that are degenerate with them. Those within 0.3 eV can differ, since a flatter band nearby can outweigh that state.", "The rest of the states lies in shells that aren't named, such as most elements' outer s, or in no orbital, as between the atoms. Most metals' empty p shells aren't projected on, so their neighbours' counts and shares take in part of that weight.", "The remaining notes are on the crystal's structure and ground state.", "Without a U, the gap in r²SCAN+rVV10 of a compound with moments on an open d shell can be several times too narrow.", "r²SCAN+rVV10 can choose the wrong magnetic order, or give one to a crystal that really has none."], "caution": "Some of these results are doubtful; see the notes after them.", "structure": {"cell": {"a": 7.103, "b": 7.408, "c": 13.511, "alpha": 85.43, "beta": 83.51, "gamma": 73.76}, "sites": [["N", "2i", 0.333, 0.7575, 0.7561], ["H", "2i", 0.0106, 0.3335, 0.0756], ["H", "2i", 0.084, 0.6338, 0.0276], ["H", "2i", 0.1101, 0.1537, 0.832], ["H", "2i", 0.1355, 0.5513, 0.4085], ["H", "2i", 0.1308, 0.0429, 0.6413], ["H", "2i", 0.1875, 0.147, 0.1903], ["H", "2i", 0.1864, 0.2971, 0.541], ["H", "2i", 0.1936, 0.8176, 0.1441], ["H", "2i", 0.2537, 0.9478, 0.8313], ["H", "2i", 0.2339, 0.8933, 0.3216], ["H", "2i", 0.3578, 0.8439, 0.057], ["H", "2i", 0.3373, 0.6058, 0.5281], ["H", "2i", 0.3279, 0.1758, 0.9585], ["H", "2i", 0.3866, 0.0169, 0.6098], ["H", "2i", 0.3298, 0.3084, 0.0426], ["H", "2i", 0.3947, 0.5939, 0.8853], ["H", "2i", 0.4427, 0.2951, 0.6208], ["H", "2i", 0.4679, 0.2894, 0.8045], ["Co", "1a", 0, 0, 0], ["C", "2i", 0.1199, 0.5222, 0.212], ["C", "2i", 0.155, 0.3685, 0.2909], ["C", "2i", 0.1574, 0.4068, 0.3899], ["C", "2i", 0.1854, 0.1817, 0.2668], ["C", "2i", 0.1876, 0.2637, 0.4644], ["C", "2i", 0.2146, 0.0379, 0.3397], ["C", "2i", 0.2156, 0.0786, 0.4389], ["C", "2i", 0.2668, 0.9519, 0.6055], ["C", "2i", 0.3177, 0.7605, 0.6581], ["C", "2i", 0.3527, 0.5969, 0.6071], ["C", "2i", 0.3859, 0.5906, 0.806], ["C", "2i", 0.4092, 0.4248, 0.6594], ["C", "2i", 0.4261, 0.4205, 0.7608], ["O", "2i", 0.0525, 0.724, 0.9694], ["O", "2i", 0.076, 0.6911, 0.2361], ["O", "2i", 0.1365, 0.4762, 0.1217], ["O", "2i", 0.1926, 0.0569, 0.8749], ["O", "2i", 0.2276, 0.9054, 0.0912], ["O", "2i", 0.2468, 0.9273, 0.5044], ["O", "2i", 0.4089, 0.2413, 0.9865]], "relaxed_in": "r²SCAN+rVV10", "starting_structure": "a measured one from the Crystallography Open Database"}, "values": {"filled_shells": {"N 2p": {"electrons_per_atom": 3.3, "centre_eV": -4.62, "lower_mark_eV": -9.2, "upper_mark_eV": -2.3}, "H 1s": {"electrons_per_atom": 0.5, "centre_eV": -7.37, "lower_mark_eV": -10.2, "upper_mark_eV": -4.1}, "Co 3d": {"electrons_per_atom": 7.2, "centre_eV": -1.7, "lower_mark_eV": -5.3, "upper_mark_eV": 0.0}, "C 2p": {"electrons_per_atom": 2.6, "centre_eV": -5.92, "lower_mark_eV": -10.2, "upper_mark_eV": -2.1}, "O 2p": {"electrons_per_atom": 4.8, "centre_eV": -5.24, "lower_mark_eV": -9.1, "upper_mark_eV": -2.3}}, "shares_within_0.3_eV_of_the_valence_band_top_percent": {"Co 3d": 94, "O 2p": 4, "H 1s": 1, "the rest": 1}, "shares_within_0.3_eV_of_the_conduction_band_bottom_percent": {"Co 3d": 94, "O 2p": 4, "the rest": 1}, "shares_of_the_highest_filled_state_percent": {"Co 3d": 94, "O 2p": 5, "H 1s": 1, "the rest": 1}, "shares_of_the_lowest_empty_state_percent": {"Co 3d": 94, "O 2p": 4, "C 2p": 1, "the rest": 1}, "other_spins_edge_below_the_valence_band_top_eV": 0.83, "other_spins_edge_above_the_conduction_band_bottom_eV": 0.44, "top_and_bottom_have_opposite_spins": false}, "ground_state": {"method": "r²SCAN+rVV10", "program": "our DFT code", "energy_above_hull_meV_per_atom": 146, "magnetic_order": "ferromagnetic", "kind_of_order_is_decided_in_this_method": false}, "notes_on_the_results": {"notes": ["What a shell has below the lowest energy that is counted, as in the 2s bands of N, O and F, is left out, so its count can be short. That limit may run through a band here, so the marks and centres of H 1s and C 2p may depend on it.", "The remaining notes are on the crystal's structure and ground state.", "Its volume ends 7% smaller than in the measured structure from which it began. The calculation leaves out thermal and zero-point expansion.", "The magnetic order is undecided, since the lowest states are too close to rank with confidence. The spins lie 7.1 Å or more apart and hardly couple, so they would be paramagnetic at all but the lowest temperatures."]}, "run_times": {"this_property": ["Our DFT code, r²SCAN+rVV10 single point with density of states (79 atoms, 48 k-points, 320-point k-mesh for the density of states, spin-polarised): 14 min on 16 vCPUs (Intel Xeon)."]}}